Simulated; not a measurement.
{"formula": "NiSn(SO4)2", "space_group": "C2/m", "property": "band gap", "method": {"name": "HSE06, without phonons or spin–orbit coupling, but for the values that name the coupling", "program": "dft", "known_error": "In our tests on 44 magnetic insulators of 3d metals, HSE06 missed the measured gap, mostly an edge of absorption, by 0.7 eV on average, and was usually too wide."}, "notes": ["Whether the gap is direct is judged in the zone of the magnetic cell, which is twice as large as the crystal's primitive cell and folds its bands.", "Excitations within a partly filled d shell can absorb light far below this gap.", "That is with the moments along c, and is only an estimate, since a magnet's band edges may be other states in the two methods.", "The remaining notes are on the crystal's structure and ground state.", "r²SCAN+U can choose the wrong magnetic order, or give one to a crystal that really has none."], "values": {"band_gap_eV": 5.0, "gap_type": "indirect", "least_direct_gap_eV": 5.07, "band_gap_with_spin_orbit_eV": 4.99, "sizes_of_the_largest_moments_within_atomic_spheres_μB": {"Ni": 1.75}}, "structure": {"cell": {"a": 8.059, "b": 5.218, "c": 7.318, "beta": 93.63}, "sites": [["Ni", "2a", 0, 0, 0], ["Sn", "2c", 0, 0, 0.5], ["S", "4i", 0.3684, 0, 0.2169], ["O", "4i", 0.246, 0, 0.0626], ["O", "4i", 0.2982, 0, 0.3986], ["O", "8j", 0.0235, 0.2671, 0.7923]], "relaxed_in": "r²SCAN+U (U = 2.4 eV on Ni)", "starting_structure": "a calculated one from the Alexandria database"}, "ground_state": {"method": "r²SCAN+U", "program": "dft", "energy_above_hull_meV_per_atom": 47, "band_gap_eV": 3.93, "band_gap_with_spin_orbit_eV": 3.92, "magnetic_order": "antiferromagnetic"}, "notes_on_the_results": {"notes": ["The gap with spin–orbit coupling is HSE06's, less the 0.01 eV that the coupling takes from the gap in r²SCAN+U on this structure."]}, "run_times": {"this_property": ["HSE06 single point with band energies (24 atoms, 18 k-points, bands at 11 k-points, spin-polarised): 62 s on 16 vCPUs (AMD EPYC)."]}}